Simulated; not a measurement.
{"formula": "RbNa(SH)2", "space_group": "I4/m", "property": "refractive index and optical absorption", "method": {"name": "r²SCAN by independent particles, moved to HSE06's gap, without excitons, local fields, phonons or spin–orbit coupling", "program": "dft", "known_error": "In our tests on 54 crystals with direct gaps over 1.2 eV, it missed the refractive index measured below the gap by 3% on average, while Abbe numbers were about a quarter too high, and absorption near the edge was often only half the measured."}, "notes": ["The remaining notes are on the crystal's structure and ground state.", "The gap in r²SCAN is typically 20 to 30% too narrow, by our tests."], "structure": {"cell": {"a": 7.846, "c": 8.244}, "sites": [["Rb", "4e", 0, 0, 0.2345], ["Na", "4d", 0, 0.5, 0.25], ["H", "8h", 0.2679, 0.3269, 0], ["S", "8h", 0.1684, 0.665, 0]], "relaxed_in": "r²SCAN", "starting_structure": "a calculated one, made by putting other elements into a structure from the Materials Project or the Crystallography Open Database and relaxing it with the learned potential PET-OMat"}, "values": {"refractive_index_at_long_wavelengths": 1.76, "electronic_permittivity": 3.08, "refractive_index_at_589_nm": 1.8, "refractive_index_at_589_nm_by_polarisation": {"across c": 1.81, "along c": 1.76}, "birefringence_at_long_wavelengths": 0.046, "birefringence_at_589_nm": 0.049, "abbe_number": 26, "onset_of_direct_absorption_at_1_per_μm_eV": 4.77, "onset_above_band_gap_eV": 0.32, "onset_of_direct_absorption_at_10_per_μm_eV": 5.4, "direct_absorption_at_589_nm_per_μm": 0, "efficiency_of_an_ideal_solar_cell_0.5_μm_thick_by_direct_absorption_percent": 0.0}, "ground_state": {"method": "r²SCAN", "program": "dft", "energy_above_hull_meV_per_atom": 11, "magnetic_order": "none"}, "notes_on_the_results": {"notes": ["Every transition is moved up by 0.52 eV, which makes the least direct gap 4.52 eV, as in HSE06. The band gap in HSE06 is 4.44 eV, and without phonons nothing is absorbed between the two.", "The transition across r²SCAN's least direct gap, at Γ, is forbidden or nearly so: its Kane energy 2|p|²/m is under 0.01 eV. The first transition at that point whose mean Kane energy is 1 eV or more lies 0.24 eV higher.", "Up to 12 eV, the mean ε₂, smoothed by 0.1 eV, has peaks of 5.8 at 6.9 eV and 3.9 at 9.4 eV.", "The onsets share the error of HSE06's gap. In our tests on crystals other than halides to which it gave 4 to 6 eV, HSE06 missed 14 measured band gaps by 0.4 eV on average, nearly always too narrow, and 28 edges of absorption by as much, either way."]}, "run_times": {"this_property": ["HSE06 single point with band energies (12 atoms, 3×3×3 k-mesh, bands at 4 k-points): 10 s on 16 vCPUs (Intel Xeon).", "r²SCAN single point with independent-particle optics (12 atoms, 4×4×4 k-mesh, 81 bands, k·p interpolation between the k-points): 53 s on 4 vCPUs (Intel Xeon).", "r²SCAN single point with independent-particle optics (12 atoms, 4×4×4 k-mesh, 1 k-point for the optics, 26 empty bands): 15 s on 4 vCPUs (Intel Xeon).", "Together these used 7.2 vCPU-minutes."]}}